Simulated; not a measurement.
{"formula": "YCo2B2", "space_group": "P-1", "property": "orbital make-up of the electronic states", "method": {"name": "r²SCAN, with Löwdin's projections of the states", "program": "our DFT code", "known_error": "In our tests on 61 crystals, our DFT code and VASP agreed within 0.05 eV on a centre and 1 point on a share nine times in ten, but another choice of orbitals often changes a share by 10 to 60% of itself, and typically moves a centre by 0.1 eV, or by 0.3 for an early metal's d and 0.7 for a metal's p."}, "notes": ["Our DFT code projects the states on free atoms' orbitals, made orthogonal by Löwdin's method, and our own script averages over energy, so counts and shares are approximate.", "A shell's centre is the mean energy of the middle 80% of its filled states, over all its element's atoms, and its marks are the means around their 10% and 90% points. Its count includes its share of the bonds, so a formally empty shell has one too.", "Energies are from the Fermi level, and states are counted down to −12 eV, or −17 for Y 4d and B 2p. A shell may have gaps between its marks, so its centre is a mean and needn't be a level. Weight in a distant band can pull a mark far out, and the centre too.", "Densities of states are of both spins, and are converged to about 5%, except beside narrow peaks and in dips. Those at the Fermi level are averaged over about 0.1 eV, so beside a steep edge they take in its tail.", "The rest of the states lies in shells that aren't named, such as most elements' outer s, or in no orbital, as between the atoms. Most metals' empty p shells aren't projected on, so their neighbours' counts and shares take in part of that weight.", "The d shell of Y is wide enough to take in part of the neighbours' states, so its weight in the filled states and at the Fermi level can be too high.", "The remaining notes are on the crystal's structure and ground state.", "r²SCAN puts the magnetic metals Cr, Fe and Co too low in energy beside many of their compounds, so one that has been made can seem unstable, most of all where that element is among its competing phases.", "r²SCAN can give a metal moments that are too large, or that the real one lacks, and can choose the wrong order."], "values": {"filled_shells": {"Y 4d": {"electrons_per_atom": 2.0, "centre_eV": -3.12, "lower_mark_eV": -7.8, "upper_mark_eV": -0.6}, "Co 3d": {"electrons_per_atom": 7.8, "centre_eV": -2.31, "lower_mark_eV": -4.5, "upper_mark_eV": -0.9}, "B 2p": {"electrons_per_atom": 2.6, "centre_eV": -3.74, "lower_mark_eV": -6.5, "upper_mark_eV": -1.4}}, "states_at_the_fermi_level_per_eV_per_atom": 0.4, "mean_states_per_eV_per_atom_in_ranges_from_the_fermi_level": {"−1.5 to 0 eV": 0.8, "−0.3 to 0 eV": 0.38, "0 to 0.3 eV": 0.42, "0 to 1.5 eV": 0.49}, "shares_at_the_fermi_level_percent": {"Co 3d": 57, "Y 4d": 21, "B 2p": 15, "the rest": 7}, "states_at_the_fermi_level_per_eV_per_atom_of_its_element": {"Y 4d": 0.42, "Co 3d": 0.57, "B 2p": 0.15}}, "structure": {"cell": {"a": 5.586, "b": 6.426, "c": 6.634, "alpha": 85.93, "beta": 88.15, "gamma": 89.11}, "sites": [["Y", "2i", 0.1149, 0.4869, 0.2564], ["Y", "2i", 0.362, 0.9797, 0.2447], ["Co", "2i", 0.1061, 0.889, 0.8801], ["Co", "2i", 0.2038, 0.1712, 0.6202], ["Co", "2i", 0.353, 0.7147, 0.6276], ["Co", "2i", 0.3939, 0.3948, 0.8802], ["B", "2i", 0.0587, 0.886, 0.5704], ["B", "2i", 0.1487, 0.1854, 0.9224], ["B", "2i", 0.3614, 0.6923, 0.93], ["B", "2i", 0.4275, 0.4093, 0.5815]], "relaxed_in": "r²SCAN", "starting_structure": "a guess, made by putting other elements into another crystal's structure, and relaxing or resizing it with learned potentials"}, "ground_state": {"method": "r²SCAN", "program": "our DFT code", "energy_above_hull_meV_per_atom": 45, "magnetic_order": "antiferromagnetic"}, "notes_on_the_results": {"notes": ["Within 1.5 eV of the Fermi level the density of states, per eV and atom and averaged over about 0.1 eV, is highest (1.56) at −1.45 eV. Within 1.5 eV of the Fermi level it is lowest (0.37) at −0.10 eV.", "The remaining notes are on the crystal's structure and ground state.", "The crystal lies 45 meV per atom above another structure of this formula, a measured one (COD 1511008) in space group I4/mmm."]}, "run_times": {"this_property": ["Our DFT code, r²SCAN single point with density of states (40 atoms, 150 k-points, 640-point k-mesh for the density of states, spin-polarised): 10 min on 16 vCPUs (Intel Xeon)."]}}